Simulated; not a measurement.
{"material": "amorphous Si₁O₀.₄₄N₁.₀₄ on GaN", "family": "amorphous insulators on GaN and silicon carbide", "design": {"channel": "GaN", "host": "Si", "guest": "Si", "share": 0.2, "nitrogen": 0.7}, "what": "one cell of amorphous Si₁O₀.₄₄N₁.₀₄", "formula": "N54O23Si52", "method": "Quenched from the melt with the learned potential PET-MAD, which also gave the vibrations, and relaxed with its cell in r²SCAN (our DFT code). The gap with vibrations is from one snapshot, so its difference from the gap at rest is noisy. A gap is at Γ. It passes over one filled level for every 20 anions, and up to as many empty ones that are spread over fewer than ten atoms. The optical permittivity is from r²SCAN in VASP.", "check_against_measurements": {"summary": "Barriers for holes were compared with 18 photoemission values from three groups, mostly of simple oxides on GaN. A change of insulator within one group's values was 0.63 eV off, against 1.03 eV for predicting no change, but among the metal oxides alone it was hardly better than predicting no change. Barriers for electrons failed the same check (1.6 eV off, no better than no change), and oxynitrides, the interface's own dipole and the other properties are unchecked.", "properties": {"barrier for holes": {"bar": "missed, with an error in a change of 0.63 eV, where 0.5 was allowed and predicting no change gives 1.03", "least_change_taken_as_resolved": "0.65 eV"}}, "failed": {"barrier for electrons": "an error in a change of 1.63 eV, against a bar of 0.50 and 1.60 for predicting no change"}}, "known_limit": "Against 12 measured cases on GaN and SiC, ten of this method's conduction edges were within about 0.8 eV, as often high as low. MgO's was about 3 eV too low, and that of an oxide of Al and Ti 1.5 eV too high. So a change in the barrier for electrons between insulators was no better than predicting none.", "caveats": ["By our own rule, a cell is partly crystallised if its cations' strongest Bragg peak is over half a perfect crystal's. Glassy ones have 0.15 to 0.4 of it, and some lie between.", "The hybrid's gaps of these glasses can miss those of real films by about 2 eV either way. Silica's is 9.9 eV against a measured 8.9 (Afanas'ev and Stesmans, 2000), and MgO's barriers on GaN are 2.3 eV for holes and 0.1 for electrons, against a measured 1.2 and 2.8 (Supardan and colleagues, 2019)."], "quench_ps": 14.1, "partly_crystallised": false, "density_g_cm3": 2.767, "optical_permittivity_zz": 3.443, "gap_ev": {"r2scan": 4.122, "hse06": 5.045, "dielectric_dependent_pbe0": 6.155, "dielectric_dependent_pbe0_with_vibrations": 5.913}, "cations": {"Si": {"anions_around": 4.019, "median_bond_angstrom": 1.725}}, "largest_force_left_ev_angstrom": 0.025, "structure_from_learned_potential": {"lattice_angstrom": [[11.59, 0.0, 0.0], [0.0, 11.59, 0.0], [0.0, 0.0, 11.59]], "sites_fractional": [["N", 0.0516, 0.9169, 0.8207], ["Si", 0.9192, 0.6343, 0.1458], ["N", 0.4098, 0.6937, 0.0518], ["Si", 0.7704, 0.9189, 0.7938], ["N", 0.0292, 0.3621, 0.0183], ["O", 0.8231, 0.8075, 0.8556], ["N", 0.0355, 0.0051, 0.0434], ["O", 0.6555, 0.4425, 0.7371], ["Si", 0.3152, 0.4533, 0.0031], ["Si", 0.8203, 0.7931, 0.5749], ["O", 0.1729, 0.535, 0.3839], ["N", 0.3679, 0.1546, 0.0645], ["N", 0.8922, 0.7245, 0.2579], ["N", 0.497, 0.7863, 0.222], ["Si", 0.7434, 0.4444, 0.8512], ["N", 0.2552, 0.9585, 0.1426], ["Si", 0.4111, 0.7276, 0.5688], ["N", 0.3259, 0.3938, 0.8607], ["Si", 0.7697, 0.2277, 0.4531], ["Si", 0.428, 0.3034, 0.8035], ["Si", 0.5605, 0.3778, 0.3751], ["Si", 0.2175, 0.048, 0.5517], ["Si", 0.4486, 0.1517, 0.6544], ["Si", 0.7907, 0.9799, 0.3609], ["Si", 0.378, 0.4339, 0.2113], ["Si", 0.0164, 0.2329, 0.5235], ["N", 0.8098, 0.5761, 0.8255], ["Si", 0.1846, 0.8407, 0.1954], ["Si", 0.3312, 0.7725, 0.954], ["Si", 0.9536, 0.2662, 0.269], ["N", 0.6666, 0.2726, 0.3563], ["N", 0.3832, 0.5712, 0.2774], ["N", 0.6848, 0.4394, 0.9863], ["O", 0.0681, 0.7485, 0.4328], ["Si", 0.3722, 0.0908, 0.924], ["N", 0.4434, 0.3488, 0.3063], ["O", 0.8584, 0.699, 0.0365], ["O", 0.7369, 0.1312, 0.7061], ["N", 0.5861, 0.4639, 0.4967], ["Si", 0.9833, 0.0226, 0.9056], ["Si", 0.8738, 0.6859, 0.9008], ["N", 0.2532, 0.7357, 0.2603], ["N", 0.2912, 0.7055, 0.4843], ["N", 0.4921, 0.0317, 0.2034], ["Si", 0.541, 0.913, 0.2825], ["Si", 0.6105, 0.3764, 0.6185], ["Si", 0.0293, 0.7812, 0.755], ["Si", 0.3825, 0.6971, 0.2007], ["O", 0.5277, 0.6882, 0.5129], ["Si", 0.9989, 0.024, 0.1991], ["N", 0.5549, 0.0531, 0.6097], ["N", 0.2492, 0.7744, 0.8305], ["N", 0.1823, 0.7928, 0.0387], ["O", 0.9954, 0.1693, 0.8661], ["O", 0.5336, 0.3047, 0.8946], ["N", 0.7527, 0.0777, 0.4693], ["O", 0.8344, 0.2672, 0.1911], ["O", 0.4776, 0.9331, 0.4055], ["N", 0.0586, 0.1573, 0.2426], ["O", 0.634, 0.9161, 0.8147], ["Si", 0.7085, 0.5146, 0.1124], ["N", 0.9238, 0.7312, 0.6645], ["Si", 0.2013, 0.4651, 0.8199], ["Si", 0.0671, 0.451, 0.6512], ["Si", 0.5626, 0.3564, 0.0202], ["N", 0.3842, 0.1619, 0.7926], ["N", 0.243, 0.4255, 0.132], ["O", 0.8393, 0.5206, 0.1542], ["N", 0.9405, 0.2193, 0.6489], ["Si", 0.1986, 0.9191, 0.7872], ["N", 0.219, 0.5583, 0.9379], ["O", 0.378, 0.6581, 0.6861], ["N", 0.0627, 0.8955, 0.2563], ["N", 0.0209, 0.6861, 0.8724], ["N", 0.6841, 0.8884, 0.3073], ["N", 0.1218, 0.1363, 0.482], ["N", 0.8434, 0.3234, 0.8164], ["O", 0.1981, 0.0155, 0.6856], ["Si", 0.1705, 0.1734, 0.3405], ["N", 0.5154, 0.0486, 0.9574], ["N", 0.9121, 0.249, 0.4132], ["N", 0.7691, 0.9135, 0.6442], ["Si", 0.8569, 0.3436, 0.6592], ["Si", 0.7588, 0.7561, 0.3251], ["O", 0.437, 0.8458, 0.8965], ["N", 0.3579, 0.0912, 0.5506], ["Si", 0.3445, 0.0661, 0.1851], ["N", 0.4478, 0.4354, 0.0721], ["O", 0.6392, 0.6335, 0.1042], ["N", 0.2542, 0.997, 0.9065], ["N", 0.1774, 0.5466, 0.6959], ["Si", 0.8447, 0.6027, 0.6779], ["Si", 0.001, 0.3178, 0.8896], ["Si", 0.1154, 0.6568, 0.9867], ["N", 0.8675, 0.0235, 0.2518], ["Si", 0.8603, 0.1614, 0.7734], ["N", 0.8551, 0.8448, 0.4327], ["Si", 0.2729, 0.6268, 0.3611], ["Si", 0.1735, 0.9507, 0.0201], ["Si", 0.9774, 0.8074, 0.3428], ["N", 0.4894, 0.2982, 0.6624], ["N", 0.0287, 0.3966, 0.2636], ["N", 0.1481, 0.7822, 0.6563], ["Si", 0.453, 0.9781, 0.5331], ["Si", 0.5181, 0.1201, 0.0868], ["O", 0.6179, 0.8414, 0.0261], ["N", 0.6894, 0.6383, 0.3535], ["Si", 0.5538, 0.9149, 0.9251], ["N", 0.6076, 0.2359, 0.1036], ["N", 0.7438, 0.6582, 0.5838], ["O", 0.2071, 0.926, 0.48], ["Si", 0.2419, 0.6789, 0.7164], ["N", 0.7385, 0.3108, 0.5761], ["Si", 0.6401, 0.6085, 0.4824], ["Si", 0.1195, 0.4077, 0.3841], ["N", 0.9179, 0.4791, 0.6401], ["O", 0.2873, 0.1075, 0.3052], ["Si", 0.6972, 0.2853, 0.212], ["Si", 0.1745, 0.7945, 0.5112], ["O", 0.6553, 0.4244, 0.2068], ["O", 0.2115, 0.3062, 0.3544], ["Si", 0.7011, 0.0419, 0.6037], ["Si", 0.0886, 0.4365, 0.1269], ["Si", 0.5524, 0.7394, 0.0935], ["N", 0.0862, 0.3781, 0.7839], ["N", 0.0823, 0.372, 0.5254], ["N", 0.055, 0.5913, 0.1073], ["O", 0.4144, 0.8632, 0.6052], ["N", 0.8468, 0.0323, 0.8527]]}, "structure_after_r2scan": {"lattice_angstrom": [[11.69, 0.064, -0.055], [0.064, 11.489, -0.112], [-0.055, -0.112, 11.551]], "sites_fractional": [["N", 0.0511, 0.9188, 0.8183], ["Si", 0.92, 0.6331, 0.1454], ["N", 0.4108, 0.6929, 0.0506], ["Si", 0.7689, 0.921, 0.7948], ["N", 0.0321, 0.3588, 0.0192], ["O", 0.8251, 0.8118, 0.8582], ["N", 0.0351, 0.0056, 0.0432], ["O", 0.6548, 0.4453, 0.7384], ["Si", 0.315, 0.4523, 0.0036], ["Si", 0.8209, 0.7934, 0.5756], ["O", 0.1748, 0.5358, 0.3811], ["N", 0.3672, 0.155, 0.0671], ["N", 0.8919, 0.7211, 0.2606], ["N", 0.4984, 0.7853, 0.222], ["Si", 0.7436, 0.4468, 0.8513], ["N", 0.2546, 0.96, 0.1442], ["Si", 0.411, 0.7266, 0.5698], ["N", 0.3253, 0.3934, 0.8601], ["Si", 0.7705, 0.2287, 0.4523], ["Si", 0.4287, 0.3028, 0.804], ["Si", 0.5586, 0.3751, 0.3764], ["Si", 0.2179, 0.0486, 0.5526], ["Si", 0.4489, 0.1512, 0.6544], ["Si", 0.7908, 0.9792, 0.3608], ["Si", 0.3791, 0.4316, 0.2109], ["Si", 0.0153, 0.2336, 0.5226], ["N", 0.8092, 0.5787, 0.8263], ["Si", 0.1852, 0.8417, 0.1958], ["Si", 0.3315, 0.7704, 0.9524], ["Si", 0.9533, 0.2678, 0.2691], ["N", 0.668, 0.2734, 0.3543], ["N", 0.3841, 0.5703, 0.2771], ["N", 0.6842, 0.4392, 0.9846], ["O", 0.0685, 0.7484, 0.4309], ["Si", 0.3702, 0.091, 0.9242], ["N", 0.4444, 0.3443, 0.3042], ["O", 0.8605, 0.7016, 0.0382], ["O", 0.7362, 0.1347, 0.7073], ["N", 0.584, 0.4636, 0.498], ["Si", 0.9828, 0.024, 0.9051], ["Si", 0.8749, 0.6889, 0.9021], ["N", 0.2568, 0.7379, 0.2602], ["N", 0.291, 0.7045, 0.4853], ["N", 0.4914, 0.0322, 0.2054], ["Si", 0.5418, 0.9128, 0.2835], ["Si", 0.6096, 0.3771, 0.6198], ["Si", 0.0295, 0.7807, 0.7557], ["Si", 0.3847, 0.6965, 0.2007], ["O", 0.5278, 0.6888, 0.5145], ["Si", 0.9974, 0.0227, 0.199], ["N", 0.5555, 0.0529, 0.6077], ["N", 0.248, 0.7737, 0.8297], ["N", 0.1834, 0.7928, 0.0386], ["O", 0.9959, 0.1699, 0.8638], ["O", 0.5336, 0.3043, 0.8946], ["N", 0.7535, 0.0789, 0.4699], ["O", 0.8348, 0.2667, 0.1903], ["O", 0.4754, 0.929, 0.4055], ["N", 0.0578, 0.1564, 0.2438], ["O", 0.6337, 0.9141, 0.8141], ["Si", 0.7105, 0.5146, 0.1115], ["N", 0.9235, 0.7311, 0.6654], ["Si", 0.2011, 0.4651, 0.8199], ["Si", 0.0654, 0.4514, 0.6519], ["Si", 0.5643, 0.3566, 0.0209], ["N", 0.3849, 0.161, 0.7924], ["N", 0.244, 0.4245, 0.1318], ["O", 0.8414, 0.519, 0.1501], ["N", 0.9396, 0.2195, 0.6472], ["Si", 0.1971, 0.9189, 0.7858], ["N", 0.2191, 0.5586, 0.9395], ["O", 0.3774, 0.656, 0.6851], ["N", 0.0614, 0.8937, 0.2553], ["N", 0.0207, 0.6872, 0.8739], ["N", 0.6842, 0.8878, 0.3079], ["N", 0.1225, 0.1369, 0.482], ["N", 0.8445, 0.3256, 0.8159], ["O", 0.1981, 0.0166, 0.6861], ["Si", 0.1704, 0.1725, 0.3414], ["N", 0.5117, 0.0467, 0.957], ["N", 0.911, 0.2503, 0.4127], ["N", 0.7693, 0.9154, 0.6448], ["Si", 0.8557, 0.3449, 0.6585], ["Si", 0.7592, 0.7538, 0.3268], ["O", 0.4363, 0.8415, 0.8928], ["N", 0.3572, 0.09, 0.5518], ["Si", 0.3444, 0.0676, 0.1871], ["N", 0.4469, 0.4336, 0.0724], ["O", 0.6426, 0.6355, 0.1043], ["N", 0.2532, 0.9973, 0.9075], ["N", 0.1766, 0.5459, 0.696], ["Si", 0.8438, 0.6038, 0.6787], ["Si", 0.0024, 0.3187, 0.8883], ["Si", 0.115, 0.6575, 0.9882], ["N", 0.8677, 0.0208, 0.2527], ["Si", 0.8602, 0.1636, 0.7726], ["N", 0.8555, 0.8452, 0.4339], ["Si", 0.2739, 0.6271, 0.3591], ["Si", 0.1736, 0.9518, 0.0205], ["Si", 0.9769, 0.8082, 0.3425], ["N", 0.4902, 0.2981, 0.6637], ["N", 0.029, 0.3978, 0.2639], ["N", 0.1469, 0.7826, 0.6555], ["Si", 0.4527, 0.9763, 0.5333], ["Si", 0.5162, 0.1193, 0.088], ["O", 0.615, 0.8404, 0.0244], ["N", 0.6894, 0.6365, 0.3542], ["Si", 0.5513, 0.9123, 0.9222], ["N", 0.6086, 0.2337, 0.1021], ["N", 0.7439, 0.6592, 0.5838], ["O", 0.2067, 0.9254, 0.4793], ["Si", 0.2418, 0.6781, 0.7139], ["N", 0.7374, 0.312, 0.5762], ["Si", 0.6399, 0.6085, 0.4828], ["Si", 0.1193, 0.4094, 0.3848], ["N", 0.9173, 0.479, 0.6405], ["O", 0.2882, 0.1066, 0.3092], ["Si", 0.6983, 0.2849, 0.2103], ["Si", 0.1742, 0.7941, 0.5106], ["O", 0.6562, 0.4247, 0.2024], ["O", 0.2107, 0.3064, 0.3548], ["Si", 0.701, 0.0439, 0.6033], ["Si", 0.0908, 0.4358, 0.1281], ["Si", 0.552, 0.7391, 0.0922], ["N", 0.0856, 0.3796, 0.7843], ["N", 0.0816, 0.3732, 0.5247], ["N", 0.0555, 0.5915, 0.1075], ["O", 0.4134, 0.8638, 0.6073], ["N", 0.8467, 0.0356, 0.8526]]}, "run_times": ["r²SCAN and HSE06 on the channel's crystal in our DFT code (4 atoms): 11 s on 16 vCPUs (Intel Xeon).", "melt, quench and vibrations of the glass with PET-MAD, 6 runs (129 atoms): 2,822 to 3,154 s each on 4 vCPUs (AMD EPYC).", "r²SCAN relaxation of the glass in our DFT code, 5 runs (129 atoms): 83 to 142 s each on 16 vCPUs (AMD EPYC, Intel Xeon).", "levels of the glass in our DFT code, once with HSE06 and twice with dielectric-dependent PBE0, 5 runs (129 atoms): 141 to 441 s each on 16 vCPUs (AMD EPYC, Intel Xeon).", "r²SCAN relaxation of the glass in our DFT code, with no result: 363 s on 16 vCPUs (Intel Xeon).", "melt and quench of the insulator on the channel with PET-MAD, 10 runs (311 atoms): 943 to 1,891 s each on 16 vCPUs (AMD EPYC, Intel Xeon).", "r²SCAN relaxation of the stack in our DFT code, 10 runs (401 atoms): 306 to 1,859 s each on 16 vCPUs (AMD EPYC, Intel Xeon)."]}